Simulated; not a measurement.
{"property": "core-level binding energies and their shifts (XPS)", "surface": "amorphous SiO₂ with 4.1 F per nm²", "species": "APTES ((3-aminopropyl)triethoxysilane), adsorbed whole. Its N is bonded to 1 Si of the surface.", "structure_from": "r²SCAN+rVV10 in our DFT code relaxed it, after a search with a learned potential. It's the lowest structure found in which the adsorbate stays whole, and its reactions, which may lead lower, weren't searched for. In that functional it lies at -1.29 eV from the clean slab and the free adsorbate.", "series": ["Core levels after adsorption of APTES on amorphous SiO₂, changing how the surface is ended"], "slab": "The slab was cut from a glass that the learned potential PET-MAD-S 1.6 quenched from the melt, and that r²SCAN+rVV10 relaxed to zero stress. Its lower part is held, and the cut bonds there are capped with H or OH. That potential chose which silanols to condense, and annealed the top, and r²SCAN+rVV10 then chose among several forms. F took the place of every silanol's OH, and one Si bears two. Here its cell has 57 O, 30 Si, 29 H, 6 F, N and 9 C in all, on 1.45 nm², which makes 0.69 of the added species per nm². This is one patch of 1.5 nm² of one glass, whose sites differ from each other and from other patches'. It has strained small rings, and hollows about 5 Å deep. Its highest filled level lies at its back. The clean face is metastable, as a rearranged form of a slab of 95 atoms lies about 1.6 eV lower in r²SCAN+rVV10.", "definition": "A binding energy is the energy that takes one electron out of that atom's core shell, with the other electrons relaxed and the nuclei held, as in the main line of an X-ray photoelectron spectrum (XPS). It counts from the clean face's vacuum level, with the substrate's own lines held where they are on the clean face, as spectra are aligned in practice. A measured spectrum counts from the sample's Fermi level, and so lies several eV lower, so it's the distances between the lines here, the substrate's included, that compare with one. A shift is this line less the other, so that a positive one is a higher binding energy. Its initial-state part is the change in the depth of the shell's Kohn–Sham level without a hole, and its final-state part is the rest, which is negative where the hole is better screened. Satellites, multiplets and vibrations are left out.", "method": "Plane-wave PAW DFT in VASP 6.6.1, in r²SCAN, HSE06 and PBEsol, all on that one structure, with a cutoff of 450 eV, real-space projectors, Gaussian smearing of 0.05 eV, the Γ point, and the Coulomb kernel cut off across the vacuum. The PAW files are O, Si_GW, H, F, N_GW and C. Each energy is the difference of two self-consistent total energies, with and without the hole (ΔSCF). The hole is spherical and has no spin, and the rest of the core is frozen. The runs have no spin. The electron leaves the slab. Our own classical correction turns the thin slab, with a hole in every cell, into a thick solid with one hole. It treats the hole as a charge in a layered dielectric (after Komsa and Pasquarello, Phys. Rev. Lett. 110, 095505, 2013), whose permittivity is the slab's own answer to a field in r²SCAN. With a hole the bands' fillings are held, with few or no empty bands, so VASP's warnings of too few bands and of their order are expected. The energy is minimised until a step gains under 3 meV, or for at most 16 steps (twice, if those still gain over 30), in PBEsol from the ground state's orbitals, and then in each other functional from the last one's. That aims at the state which grows out of the ground state, though where the hole pulls an empty level down, electrons can drift into it. Charges are Bader's, from critic2, and count the hole's own. They're only a rough guide to a shift, since a hole makes its atom's basin swell, and the border between two atoms of one element moves easily. So a species' gain of Bader electrons overstates what the hole draws from the slab, most of all where its atom is bonded to the surface. A bond here is a distance within about 0.4 Å of the sum of two covalent radii.", "scale": "The calculation gives only differences, so each functional is made to match one measured line of each element, which no shift depends on: Si 2p3/2 at 107.1 eV in SiH4 gas (our estimate from the 107.3 eV that Ozaki et al., 2016 give for Si 2p, which we take for the doublet's centre); N 1s at 405.52 eV in NH3 gas (as given by Jana and Herbert, 2023); O 1s at 539.9 eV in H2O gas (as given by Ozaki et al., 2016); C 1s at 290.84 eV in CH4 gas (as given by Wang and Chong, 2025).", "known_errors": "Our lab check was on OH, water and small molecules on oxides, half of them on TiO₂. r²SCAN missed 14 measured shifts between two lines of one element in one sample by 0.30 eV on average, or 11% of their mean size (HSE06 by 0.31 eV and PBEsol by 0.29 eV), and by 1.1 at most, and had the right sign in 14 of the 14 of 0.2 eV or more. It missed 4 distances between lines of unlike elements by 0.34 eV on average, or 0.16% (HSE06 by 0.26 eV and PBEsol by 0.53 eV), and by 0.5 at most. That met our own marks. It had no case like this one, with such a species on this sort of substrate, so these values' errors may be larger. On the molecules by which we chose the PAW files, r²SCAN's shifts differed on average from those of all-electron PySCF, whose whole core relaxes, by 0.18 eV for Si (7%; 6 molecules; 0.11 eV in the final-state part alone), 0.04 eV for N (1%; 8 molecules; 0.02 eV in the final-state part alone), 0.03 eV for O (2%; 8 molecules; 0.05 eV in the final-state part alone) and 0.05 eV for C (1%; 10 molecules; 0.03 eV in the final-state part alone). In tests on a few insulators and semiconductors, a line moved by 0.03 eV on average and 0.16 at most with the holes twice as far apart, at the same coverage (21 holes, in PBEsol); by 0.03 eV on average and 0.10 at most with a thicker slab (9 holes, in PBEsol); by 0.01 eV on average and 0.08 at most with a finer k-mesh (15 holes, in PBEsol); by 0.03 eV on average and 0.13 at most with a cutoff of 600 eV and exact projectors (9 holes, in r²SCAN). Between our thin slabs of one compound, the distance of the substrate's own lines from each other varies by up to about 0.4 eV (0.7 in SrTiO₃). No shift of a surface species from a free molecule was checked against measurements, and such a one also has the error of the face's vacuum level. The lines are for this coverage, and include the field of the species in the other cells. In three PBEsol tests outside metals, a quarter of the coverage moved a line by 0.14 to 0.37 eV, or 14 to 27% of the species' change to the vacuum level. A line also depends on its structure: bonds 0.02 Å shorter moved one molecule's Hf 4f by 0.22 eV.", "substrate": {"about": "Its own lines are of a hole on one atom near the clean slab's middle, which is only 5 Å under its outermost atoms, moved by their initial-state shifts to the mean of that element's atoms there.", "binding_energy_eV": {"Si 2p3/2": {"r²SCAN": 109.51, "HSE06": 109.57, "PBEsol": 109.25}, "O 1s": {"r²SCAN": 538.8, "HSE06": 538.8, "PBEsol": 538.77}}, "standard_deviation_of_those_atoms'_levels_in_r²SCAN_eV": {"Si": 0.17, "O": 0.17}, "electronic_permittivity_in_the_slab's_middle_in_r²SCAN": 2.3, "change_of_the_vacuum_level_from_the_clean_face's_in_r²SCAN_eV": -0.98}, "lines": [{"line": "Si 2p3/2", "atom": "Si1", "which_is": "Si in APTES, bonded to 3 O and C", "atoms_like_it_with_itself": 1, "bond_lengths_ang": {"O": [1.63, 1.63, 1.64], "C": [1.85]}, "height_over_the_clean_face's_outermost_heavy_atom_ang": 0.9, "binding_energy_eV": {"r²SCAN": 107.56, "HSE06": 107.61, "PBEsol": 107.4}, "shifts": [{"from": "the substrate's own line", "eV": {"r²SCAN": -1.95, "HSE06": -1.96, "PBEsol": -1.85}, "initial-state_part_in_r²SCAN_eV": -1.68, "final-state_part_in_r²SCAN_eV": -0.27}, {"from": "free APTES's Si bonded to 3 O and C", "eV": {"r²SCAN": 0.72, "HSE06": 0.73, "PBEsol": 0.66}, "initial-state_part_in_r²SCAN_eV": 1.34, "final-state_part_in_r²SCAN_eV": -0.62}], "in_r²SCAN": {"bader_charge_without_and_with_the_hole_e": [3.09, 2.93], "species'_gain_of_bader_electrons_with_the_hole": 0.07, "correction_for_the_hole's_images_already_included_eV": 2.46}}, {"line": "N 1s", "atom": "N2", "which_is": "N in APTES, bonded to 2 H and C, and to Si of the surface", "atoms_like_it_with_itself": 1, "bond_lengths_ang": {"H": [1.02, 1.03], "C": [1.5], "surface Si": [2.01]}, "hydrogen_bonds": ["donated to O, 1.91 Å from the H"], "height_over_the_clean_face's_outermost_heavy_atom_ang": -1.3, "binding_energy_eV": {"r²SCAN": 406.26, "HSE06": 406.32, "PBEsol": 406.22}, "shifts": [{"from": "free APTES's N bonded to 2 H and C", "eV": {"r²SCAN": 1.7, "HSE06": 1.76, "PBEsol": 1.61}, "initial-state_part_in_r²SCAN_eV": 2.94, "final-state_part_in_r²SCAN_eV": -1.24}], "in_r²SCAN": {"bader_charge_without_and_with_the_hole_e": [-1.3, -1.29], "species'_gain_of_bader_electrons_with_the_hole": 0.14, "correction_for_the_hole's_images_already_included_eV": 2.29}}, {"line": "O 1s", "atom": "O3", "which_is": "O in APTES, bonded to C and Si", "atoms_like_it_with_itself": 3, "bond_lengths_ang": {"C": [1.43], "Si": [1.63]}, "height_over_the_clean_face's_outermost_heavy_atom_ang": 1.6, "binding_energy_eV": {"r²SCAN": 538.0, "HSE06": 537.98, "PBEsol": 538.03}, "shifts": [{"from": "the substrate's own line", "eV": {"r²SCAN": -0.8, "HSE06": -0.82, "PBEsol": -0.74}, "initial-state_part_in_r²SCAN_eV": -0.71, "final-state_part_in_r²SCAN_eV": -0.09}, {"from": "free APTES's O bonded to C and Si", "eV": {"r²SCAN": 0.69, "HSE06": 0.7, "PBEsol": 0.62}, "initial-state_part_in_r²SCAN_eV": 1.27, "final-state_part_in_r²SCAN_eV": -0.58}], "in_r²SCAN": {"bader_charge_without_and_with_the_hole_e": [-1.4, -0.79], "species'_gain_of_bader_electrons_with_the_hole": 0.05, "range_of_the_like_atoms'_initial-state_shifts_from_this_one_eV": [-0.09, 0.17], "correction_for_the_hole's_images_already_included_eV": 2.5}}, {"line": "C 1s", "atom": "C4", "which_is": "C in APTES, bonded to 2 H, N and C", "atoms_like_it_with_itself": 1, "bond_lengths_ang": {"H": [1.09, 1.09], "N": [1.5], "C": [1.52]}, "height_over_the_clean_face's_outermost_heavy_atom_ang": -1.3, "binding_energy_eV": {"r²SCAN": 291.89, "HSE06": 291.96, "PBEsol": 291.83}, "shifts": [{"from": "free APTES's C bonded to 2 H, N and C", "eV": {"r²SCAN": 0.95, "HSE06": 0.99, "PBEsol": 0.86}, "initial-state_part_in_r²SCAN_eV": 1.78, "final-state_part_in_r²SCAN_eV": -0.83}], "in_r²SCAN": {"bader_charge_without_and_with_the_hole_e": [0.26, -0.78], "species'_gain_of_bader_electrons_with_the_hole": 0.1, "correction_for_the_hole's_images_already_included_eV": 2.29}}, {"line": "C 1s", "atom": "C5", "which_is": "C in APTES, bonded to 2 H, C and Si", "atoms_like_it_with_itself": 1, "bond_lengths_ang": {"H": [1.09, 1.09], "C": [1.54], "Si": [1.85]}, "height_over_the_clean_face's_outermost_heavy_atom_ang": -1.0, "binding_energy_eV": {"r²SCAN": 289.86, "HSE06": 289.92, "PBEsol": 289.9}, "shifts": [{"from": "free APTES's C bonded to 2 H, C and Si", "eV": {"r²SCAN": 0.4, "HSE06": 0.41, "PBEsol": 0.33}, "initial-state_part_in_r²SCAN_eV": 1.2, "final-state_part_in_r²SCAN_eV": -0.8}], "in_r²SCAN": {"bader_charge_without_and_with_the_hole_e": [-0.73, -1.41], "species'_gain_of_bader_electrons_with_the_hole": 0.08, "correction_for_the_hole's_images_already_included_eV": 2.33}}, {"line": "C 1s", "atom": "C6", "which_is": "C in APTES, bonded to 2 H, O and C", "atoms_like_it_with_itself": 3, "bond_lengths_ang": {"H": [1.09, 1.1], "O": [1.44], "C": [1.51]}, "height_over_the_clean_face's_outermost_heavy_atom_ang": 2.3, "binding_energy_eV": {"r²SCAN": 292.49, "HSE06": 292.54, "PBEsol": 292.42}, "shifts": [{"from": "free APTES's C bonded to 2 H, O and C", "eV": {"r²SCAN": 0.61, "HSE06": 0.63, "PBEsol": 0.56}, "initial-state_part_in_r²SCAN_eV": 1.17, "final-state_part_in_r²SCAN_eV": -0.56}], "in_r²SCAN": {"bader_charge_without_and_with_the_hole_e": [0.47, -0.57], "species'_gain_of_bader_electrons_with_the_hole": 0.05, "range_of_the_like_atoms'_initial-state_shifts_from_this_one_eV": [-0.1, 0.0], "correction_for_the_hole's_images_already_included_eV": 2.56}}, {"line": "C 1s", "atom": "C7", "which_is": "C in APTES, bonded to 2 H and 2 C", "atoms_like_it_with_itself": 1, "bond_lengths_ang": {"H": [1.09, 1.09], "C": [1.52, 1.54]}, "height_over_the_clean_face's_outermost_heavy_atom_ang": -1.7, "binding_energy_eV": {"r²SCAN": 290.72, "HSE06": 290.76, "PBEsol": 290.69}, "shifts": [{"from": "free APTES's C bonded to 2 H and 2 C", "eV": {"r²SCAN": 0.53, "HSE06": 0.54, "PBEsol": 0.44}, "initial-state_part_in_r²SCAN_eV": 1.37, "final-state_part_in_r²SCAN_eV": -0.84}], "in_r²SCAN": {"bader_charge_without_and_with_the_hole_e": [0.06, -1.1], "species'_gain_of_bader_electrons_with_the_hole": 0.08, "correction_for_the_hole's_images_already_included_eV": 2.28}}, {"line": "C 1s", "atom": "C8", "which_is": "C in APTES, bonded to 3 H and C", "atoms_like_it_with_itself": 3, "bond_lengths_ang": {"H": [1.09, 1.09, 1.09], "C": [1.51]}, "height_over_the_clean_face's_outermost_heavy_atom_ang": 3.2, "binding_energy_eV": {"r²SCAN": 290.95, "HSE06": 290.97, "PBEsol": 290.93}, "shifts": [{"from": "free APTES's C bonded to 3 H and C", "eV": {"r²SCAN": 0.63, "HSE06": 0.64, "PBEsol": 0.58}, "initial-state_part_in_r²SCAN_eV": 1.05, "final-state_part_in_r²SCAN_eV": -0.42}], "in_r²SCAN": {"bader_charge_without_and_with_the_hole_e": [0.12, -1.08], "species'_gain_of_bader_electrons_with_the_hole": 0.04, "range_of_the_like_atoms'_initial-state_shifts_from_this_one_eV": [-0.04, 0.03], "correction_for_the_hole's_images_already_included_eV": 2.66}}, {"line": "Si 2p3/2", "atom": "Si9", "which_is": "surface Si bonded to 4 O, and to N of the species", "atoms_like_it_with_itself": 1, "bond_lengths_ang": {"O": [1.66, 1.67, 1.69, 1.71], "species N": [2.01]}, "height_over_the_clean_face's_outermost_heavy_atom_ang": -3.0, "binding_energy_eV": {"r²SCAN": 109.27, "HSE06": 109.35, "PBEsol": 108.99}, "shifts": [{"from": "the substrate's own line", "eV": {"r²SCAN": -0.24, "HSE06": -0.22, "PBEsol": -0.26}, "initial-state_part_in_r²SCAN_eV": 0.1, "final-state_part_in_r²SCAN_eV": -0.34}], "in_r²SCAN": {"bader_charge_without_and_with_the_hole_e": [3.22, 3.34], "correction_for_the_hole's_images_already_included_eV": 2.2}}], "agreement_of_the_functionals": {"shifts_whose_sign_they_agree_on": 11, "shifts_whose_sign_they_disagree_on": 0, "their_mean_span": "0.09 eV, or 10% of the shifts' mean size"}, "clean_face's_top_atoms'_binding_energies_in_r²SCAN_eV": ["Si bonded to F and 3 O, 1.6 Å deep: 109.78", "O bonded to 2 Si, 2.7 Å deep: 538.83", "Si bonded to 2 F and 2 O, 1.5 Å deep: 110.30", "Si bonded to 4 O, 2.1 Å deep: 109.64"], "structure": {"about": "In Å, with z along the outward normal. The atoms with lines are numbered, and the rest of the species and the slab's nearest atoms follow.", "cell_ang": [[12.048, 0.0, 0.0], [-0.184, 12.041, 0.0], [0.0, 0.0, 24.0]], "atoms": ["Si1 0.00 0.00 0.00", "N2 -2.32 -1.49 -2.17", "O3 0.64 1.31 0.73", "C4 -1.03 -2.24 -2.13", "C5 0.25 -0.02 -1.84", "C6 -2.32 0.12 1.42", "C7 0.16 -1.38 -2.54", "C8 1.41 -2.88 2.34", "Si9 -3.06 -0.65 -3.84", "O -1.63 0.08 0.16", "C -2.62 1.55 1.82", "O 0.49 -1.38 0.72", "C 1.59 -1.57 1.61", "C 1.94 1.87 0.50", "C 1.97 3.27 1.08", "H -3.04 -2.15 -1.90", "H -2.29 -0.80 -1.40", "H -0.89 -2.60 -1.11", "H -1.13 -3.09 -2.79", "H 1.05 -1.97 -2.32", "H 0.14 -1.23 -3.63", "H -0.51 0.66 -2.24", "H 1.21 0.44 -2.07", "H -3.24 -0.45 1.30", "H -1.71 -0.38 2.18", "H -3.23 2.03 1.06", "H -1.69 2.12 1.93", "H -3.16 1.58 2.77", "H 1.64 -0.73 2.32", "H 2.52 -1.59 1.03", "H 1.36 -3.70 1.63", "H 0.48 -2.87 2.92", "H 2.24 -3.05 3.02", "H 2.70 1.24 0.97", "H 2.14 1.90 -0.58", "H 1.19 3.88 0.62", "H 2.94 3.73 0.89", "H 1.79 3.24 2.15", "O -4.63 -0.69 -3.28", "O -2.76 -2.18 -4.46", "O -2.55 0.81 -3.17", "O -3.02 0.07 -5.38", "O -0.37 0.39 -5.31", "F 3.04 -0.87 -1.27", "F -4.97 -1.20 -0.74", "F 2.61 3.95 -2.04", "O 1.89 1.32 -4.39", "O 2.56 -3.79 -3.46", "O -0.51 2.65 -4.00", "F 2.69 -3.68 -0.89", "O 0.03 4.14 -1.95", "O -4.39 1.22 -1.40", "Si -5.18 -0.11 -1.87", "Si -1.71 0.35 -6.26", "Si -3.42 1.96 -2.49", "O -2.61 -4.75 -4.77", "O -2.32 3.05 -2.00", "O 3.46 -0.69 -3.83", "Si 0.44 1.76 -4.97", "Si -3.26 -3.38 -5.38", "Si -1.17 3.69 -2.95", "Si 2.82 -4.66 -2.11"]}, "run_times": ["the ground state of a slab in VASP, in PBEsol and then r²SCAN and then HSE06, with its answer to a field (132 atoms): 1,005 s on 16 vCPUs (Intel Xeon).", "a core hole of a slab in VASP, in PBEsol and then r²SCAN and then HSE06, 9 runs (132 atoms): 516 to 786 s each on 16 vCPUs (AMD EPYC, Intel Xeon)."]}